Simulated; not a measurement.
{"what": "Modifying a surface, as before an etch: OH replaced by F, on hydroxylated rutile SnO₂(110), with 4.7 terminal OH and 4.7 bridging OH per nm²", "coverage": "12 exchanges in the cell, which is 9.3 per nm², or 2 for each (1×1) cell of the unreconstructed face", "series": "The coverage changes, through 1, 3, 6, 9 and 12 in the cell.", "method": "Plane-wave PAW DFT in our DFT code, with a smooth cutoff centred on 570 eV, a Γ-centred 2×2 mesh, a dipole correction, and Gaussian smearing of 0.02 eV, extrapolated to zero. Slabs and gases were relaxed in r²SCAN+rVV10. RPBE, rev-vdW-DF2 and HSE06 are single points on the r²SCAN+rVV10 structures and lattice, and of those only rev-vdW-DF2 has dispersion. The cell keeps the untreated lattice, so a modified layer can be strained. Energies have no zero-point, thermal or spin–orbit terms, and none is a barrier. Each slab's energy had a search for lower electronic states, spin-polarised ones included (a lighter one in HSE06). Each gas is the lowest of a few shapes, in each functional's own lowest spin, which needn't be the measured ground state.", "starting_surface": "Sn₄₈H₂₄O₁₀₈, over 128.8 Å². The slab was cut from the bulk crystal, with 4 trilayers, of which the lowest 2 are held. Water was split on it, at places that were sought with the learned potential PET-MAD and ranked in r²SCAN+rVV10. Its back has the same ending, which is held too. Binding on this face changes with the number of layers. On the bare slab, split water is bound about 0.1 eV (6%) more weakly than with five or six.", "search": "Basin hopping with short anneals, on the learned potentials PET-MAD-XS and PET-MAD-S (1.6), which have no spin, tried 27,526 structures, with the added atoms on the surface, in its bonds and beneath it. The lowest structures from other starting surfaces and with other added elements were also tried here, first on a learned potential. The surface's own atoms could move, but none was added or lost beyond the exchange, which fixes only the net composition. A structure didn't count if a molecule had come off (but for a hydride that hydrogen bonds hold), if two like added atoms had bonded, if one lay among the held atoms, or if it stood over 6 Å above the starting top. DFT calculated 16 of them and relaxed 2, with PET-MAD-S choosing the optimiser's steps. The lowest in this cell needn't be the real surface's form, nor one that it can reach.", "known_errors": "This surface's values haven't been checked against measurements. On elemental metals, r²SCAN+rVV10 overbound 14 measured adatoms by a mean 12% of their bonds (0.41 eV), and RPBE erred by 5%. Against nine measured enthalpies of reactions among main-group gases, the bare electronic energies were off by a mean 2% (0.16 eV) in r²SCAN+rVV10, 8% in RPBE, 5% in rev-vdW-DF2 and 2% in HSE06. Against four of tungsten's fluorides, which also lack spin–orbit coupling, r²SCAN+rVV10 overbound by a mean 7% (0.9 eV). Removal energies haven't been checked against measurements, and aren't etch rates. They can jump by several eV between coverages, with how well the hole heals. Of about 1,600 whose remaining atoms another calculation also reached, a fifth were over 10% lower with the rest in its lowest known form. RPBE's removal energies can be far below the others'. In one test each on Si, TiN and HfO₂, relaxing the slabs in RPBE at its own volume raised them by 1, 5 and 19% (up to 0.65 eV), which closed under a fifth of that difference. A second search, twice as hard and from another seed, ended over 0.05 eV a cell above or below the first in 3 of 78 plain overlayers, and in 33 of 76 rebuilt layers. Those 33 differed by a median 3% of the mean reaction energy (0.04 eV), and four by over 10%. On the same structures and one k-point, VASP differed from our DFT code by a mean 0.7% in both 173 reaction energies (0.01 eV) and 100 removal energies (0.03 eV).", "lowest_structure_in_r²SCAN+rVV10": "The added atoms lie on the surface, and break none of its back bonds.", "reaction_energies_eV (negative is downhill)": [{"reaction": "OH(surface) + HF(g) → F(surface) + H₂O(g)", "mean_from_the_starting_surface": {"r²SCAN+rVV10": 0.0, "RPBE": -0.11, "rev-vdW-DF2": 0.04, "HSE06": -0.03}, "methods_on_its_sign": "they disagree", "mean_from_9_to_12_in_the_cell": {"r²SCAN+rVV10": 0.25, "RPBE": 0.12, "rev-vdW-DF2": 0.29, "HSE06": 0.23}}, {"reaction": "OH(surface) + 1/2 F₂(g) → F(surface) + 1/2 O₂(g) + 1/2 H₂(g)", "mean_from_the_starting_surface": {"r²SCAN+rVV10": -0.33, "RPBE": -0.45, "rev-vdW-DF2": -0.25, "HSE06": -0.32}, "methods_on_its_sign": "they agree"}], "taking_off_an_atom": {"about": "The energy to take one atom of the surface into the gas, alone or with ligands from within 5 Å. PET-MAD-S ranked up to 12 unlike atoms that have enough within that reach, mostly with only their own and the nearest others, and DFT relaxed what the easiest of those left behind. That had no further search, so each value is an upper bound on its reaction's energy in this cell. A lone atom was taken from a modified site. Bonds and moves are net changes, since a like atom can drop into the hole. Only these products were tried.", "from_this_surface": [{"leaves_as": "SnF₄(g)", "its_unpaired_electrons_in_r²SCAN+rVV10": 0, "energy_eV": {"r²SCAN+rVV10": 7.45, "RPBE": 3.88, "rev-vdW-DF2": 5.96, "HSE06": 6.03}, "methods_on_the_sign": "they agree", "bonds_cut": {"Sn–O": 4, "Sn–F": 4}, "its_ligands": "It had 2 of its 4 ligands, and took 2 from other atoms.", "atoms_tried": 2, "largest_move_of_the_rest_Å": 0.54}]}, "the_modified_layer": {"about": "All in r²SCAN+rVV10, as means over each group. For the surface's own atoms, two numbers are the values before and after the modification. Bonds are judged by distance. A back bond joins two of the starting surface's atoms, other than H and terminal groups, and counts as broken once it's 25% longer or another atom has gone into it. ICOHP (more negative for a stronger covalent bond, and not a bond energy) and the bond order ICOBI come from our DFT code's own, still provisional projection, and compare only between bonds of the same elements. Bader's charges are left out where their basins are in doubt. Löwdin's depend on the projection, and show only trends.", "added_atoms": [{"atoms": "6 F, bonded to 1 Sn", "height_over_those_Å": 1.9, "Bader_charge_e": -0.7, "Löwdin_charge_e": -0.51, "F–Sn": {"length_Å": 1.898, "ICOHP_eV": -6.16, "ICOBI": 0.61}}, {"atoms": "6 F, bonded to 2 Sn", "height_over_those_Å": 1.33, "Bader_charge_e": -0.73, "Löwdin_charge_e": -0.47, "F–Sn": {"length_Å": 2.079, "ICOHP_eV": -3.75, "ICOBI": 0.34}}], "lowest_and_highest_added_atom_over_the_starting_top_Å": [-1.18, -0.44], "mean_distance_to_the_nearest_like_added_atom_Å": {"F": 3.2}, "the_surface's_atoms": [{"atoms": "6 Sn, bonded to 1 F of the added atoms", "rise_Å": 0.05, "Bader_charge_e": [2.6, 2.65], "change_of_Löwdin_charge_e": 0.08, "back_bonds_an_atom": {"before": 5.0, "kept": 5.0}, "kept_back_bonds": {"to": "O", "length_Å": [2.078, 2.089], "ICOHP_eV": [-4.54, -4.38], "ICOBI": [0.476, 0.458]}}, {"atoms": "6 Sn, bonded to 2 F of the added atoms", "rise_Å": -0.04, "Bader_charge_e": [2.61, 2.68], "change_of_Löwdin_charge_e": 0.1, "back_bonds_an_atom": {"before": 6.0, "kept": 4.0, "lost_in_the_exchange": 2.0}, "kept_back_bonds": {"to": "O", "length_Å": [2.05, 2.023], "ICOHP_eV": [-4.87, -5.17], "ICOBI": [0.509, 0.544]}}], "broken_back_bonds_in_the_cell": 0}, "levels_eV": {"about": "The edges are the highest filled and lowest empty levels on the mesh, from the vacuum over the top face. The whole slab's are often states of its untreated back, so the upper half's take only levels with a third or more of their weight above about the starting slab's middle, and can jump by 1 eV or more as a level crosses that share. They are a thin slab's, which may be surface states, and aren't the bulk's ionisation energy or electron affinity.", "edges": {"r²SCAN+rVV10": {"before": {"whole_slab": [-7.49, -5.21], "upper_half": [-7.49, -5.21]}, "after": {"whole_slab": [-9.96, -7.75], "upper_half": [-9.96, -7.75]}}, "HSE06": {"before": {"whole_slab": [-8.39, -5.0], "upper_half": [-8.39, -5.0]}, "after": {"whole_slab": [-10.95, -7.63], "upper_half": [-10.95, -7.63]}}}, "rise_of_the_vacuum_level_over_the_held_atoms'_potential": {"r²SCAN+rVV10": 2.54, "RPBE": 2.46, "rev-vdW-DF2": 2.48, "HSE06": 2.62}}, "other_structures": {"others_that_r²SCAN+rVV10_relaxed_to_within_0.01_to_0.2_eV_a_cell": 0, "some_with_other_sites_or_bonds (which needn't be the next lowest)": [{"r²SCAN+rVV10_energy_above_this_one_eV_a_cell": 1.05, "added_atoms": "6 F bonded to 1 Sn; 5 F bonded to 2 Sn; 1 F bonded to 3 Sn, with at least one of those over 0.6 Å above it. Broken bonds of the surface's own: 0."}]}, "structure": {"about": "Relaxed in r²SCAN+rVV10, in Cartesian Å, and without its 126 deepest atoms.", "cell": [[11.709, 0.0, 0.0], [4.018, 10.997, 0.0], [0.0, 0.0, 34.0]], "added": ["F 7.15 0.94 16.46", "F 9.77 2.77 16.46", "F 8.54 10.11 16.46", "F 3.30 6.44 16.46", "F 12.39 4.61 16.46", "F 5.92 8.27 16.46", "F 13.10 9.17 15.72", "F 11.70 0.01 15.72", "F 10.48 7.34 15.72", "F 7.86 5.50 15.72", "F 2.62 1.84 15.72", "F 5.24 3.67 15.72"], "others": ["Sn 12.40 4.59 14.56", "Sn 9.78 2.76 14.56", "Sn 7.16 0.92 14.56", "Sn 8.56 10.09 14.56", "Sn 5.93 8.26 14.56", "Sn 3.31 6.42 14.56", "O 10.63 9.91 14.48", "O 8.01 8.07 14.48", "O 9.24 0.74 14.48", "O 5.39 6.24 14.48", "O 11.86 2.58 14.48", "O 2.77 4.41 14.48", "O 6.48 10.27 14.45", "O 3.85 8.44 14.45", "O 5.08 1.11 14.45", "O 12.94 6.61 14.45", "O 10.32 4.77 14.45", "O 7.70 2.94 14.45", "Sn 9.17 6.42 14.39", "Sn 11.79 8.26 14.39", "Sn 14.41 10.09 14.39", "Sn 1.30 0.93 14.39", "Sn 6.55 4.59 14.39", "Sn 3.93 2.76 14.39", "O 10.47 7.35 13.14", "O 13.09 9.19 13.14", "O 11.69 0.02 13.14", "O 7.85 5.52 13.14", "O 5.23 3.69 13.14", "O 2.61 1.85 13.14"]}, "run_times": ["r²SCAN+rVV10 relaxation of the starting surface in our DFT code, with other functionals' single points (180 atoms): 3,320 s on 16 vCPUs (Intel Xeon).", "r²SCAN+rVV10 relaxations of a gas in our DFT code, with other functionals' single points, 6 runs (2 to 5 atoms): 29 to 1,851 s each on 8 vCPUs (AMD EPYC, Intel Xeon).", "r²SCAN+rVV10 relaxations with the treatment undone, in our DFT code (180 atoms): 939 s on 16 vCPUs (Intel Xeon).", "HSE06 single points in our DFT code, from r²SCAN+rVV10's states, 2 runs (168 to 180 atoms): 2,795 to 5,938 s each on 32 vCPUs (AMD EPYC 9755).", "basin hopping on the learned potentials PET-MAD-XS and PET-MAD-S (1.6), 2 runs (168 atoms): 5,816 to 6,258 s each on 16 vCPUs (Intel Xeon).", "r²SCAN+rVV10 relaxations of a coverage's candidates in our DFT code, with other functionals' single points (168 atoms): 2,322 s on 16 vCPUs (AMD EPYC).", "relaxations with a learned potential, and not DFT (168 atoms): 2 s on one shared H100.", "r²SCAN+rVV10 relaxations of the surfaces that products leave behind, in our DFT code, with other functionals' single points (163 atoms): 1,219 s on 16 vCPUs (AMD EPYC)."]}